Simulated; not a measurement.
{"formula": "Hg3Br5F", "space_group": "P-1", "property": "electric field gradients and quadrupole couplings", "method": {"name": "r²SCAN+rVV10", "program": "dft", "known_error": "These runs use's own PAW data, which differ from the ground state's."}, "notes": ["The gradients are for atoms at rest. Vzz is the tensor's principal value of largest size. A coupling is the size of eQVzz/h, for the isotope's tabulated quadrupole moment Q (Stone, IAEA, INDC(NDS)-0833, 2021). A site's number counts its element's sites in the structure's order.", "Spin–orbit coupling is left out, which can move the gradients at and beside Hg. In our tests it moved some heavy elements' by next to nothing, and Bi's in Bi₂Se₃ by over half.", "The remaining notes are on the crystal's structure and ground state.", "The gap of a halide in r²SCAN+rVV10 is typically 25 to 35% too narrow, by our tests."], "caution": "The crystal's structure or ground state is in some doubt; see the notes after the results.", "values": {"sites": {"Hg1": {"Vzz_1e21_V_per_m2": -42.8, "asymmetry": 0.06, "Vzz_axis": "towards a neighbouring Br", "isotope": "201Hg", "quadrupole_coupling_size_MHz": 401, "highest_NQR_line_MHz": 200}, "Hg2": {"Vzz_1e21_V_per_m2": -45.6, "asymmetry": 0.37, "Vzz_axis": "towards a neighbouring Br", "isotope": "201Hg", "quadrupole_coupling_size_MHz": 426, "highest_NQR_line_MHz": 218}, "Hg3": {"Vzz_1e21_V_per_m2": -47.1, "asymmetry": 0.1, "Vzz_axis": "towards a neighbouring Br", "isotope": "201Hg", "quadrupole_coupling_size_MHz": 441, "highest_NQR_line_MHz": 221}, "Hg4": {"Vzz_1e21_V_per_m2": -46.5, "asymmetry": 0.21, "Vzz_axis": "towards a neighbouring F", "isotope": "201Hg", "quadrupole_coupling_size_MHz": 435, "highest_NQR_line_MHz": 219}, "Br1": {"Vzz_1e21_V_per_m2": 44.8, "asymmetry": 0.28, "isotope": "79Br", "quadrupole_coupling_size_MHz": 334, "highest_NQR_line_MHz": 169}, "Br2": {"Vzz_1e21_V_per_m2": 41.9, "asymmetry": 0.41, "isotope": "79Br", "quadrupole_coupling_size_MHz": 313, "highest_NQR_line_MHz": 161}, "Br3": {"Vzz_1e21_V_per_m2": 41.0, "asymmetry": 0.14, "isotope": "79Br", "quadrupole_coupling_size_MHz": 306, "highest_NQR_line_MHz": 153}, "Br4": {"Vzz_1e21_V_per_m2": 41.9, "asymmetry": 0.5, "isotope": "79Br", "quadrupole_coupling_size_MHz": 313, "highest_NQR_line_MHz": 163}, "Br5": {"Vzz_1e21_V_per_m2": 55.0, "asymmetry": 0.18, "isotope": "79Br", "quadrupole_coupling_size_MHz": 410, "highest_NQR_line_MHz": 206}, "F": {"Vzz_1e21_V_per_m2": 13.6, "asymmetry": 0.38}}}, "structure": {"cell": {"a": 7.938, "b": 9.153, "c": 8.206, "alpha": 91.95, "beta": 106.05, "gamma": 110.18}, "sites": [["Hg", "1a", 0, 0, 0], ["Hg", "1e", 0.5, 0.5, 0], ["Hg", "2i", 0.0228, 0.3496, 0.3385], ["Hg", "2i", 0.3526, 0.0746, 0.7631], ["Br", "2i", 0.0905, 0.433, 0.7294], ["Br", "2i", 0.1549, 0.1394, 0.3846], ["Br", "2i", 0.2, 0.8375, 1.0339], ["Br", "2i", 0.4168, 0.5761, 0.2518], ["Br", "2i", 0.365, 0.8491, 0.6077], ["F", "2i", 0.2817, 0.2059, 0.9243]], "relaxed_in": "r²SCAN+rVV10", "starting_structure": "a calculated one from the Alexandria database"}, "ground_state": {"method": "r²SCAN+rVV10", "program": "dft", "energy_above_hull_meV_per_atom": 49, "magnetic_order": "none"}, "notes_on_the_results": {"notes": ["We haven't compared a gradient at Hg1, Hg2, Hg3 and Hg4 with measurement, so the known error doesn't cover it.", "The remaining notes are on the crystal's structure and ground state.", "The crystal's relaxation moved far from the starting structure."]}, "run_times": {"this_property": ["r²SCAN+rVV10 single point with electric field gradients (18 atoms, 80 k-points): 32 s on 4 vCPUs (Intel Xeon)."]}}